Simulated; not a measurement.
{"formula": "Ca2PuBr6", "space_group": "R-3", "property": "band gap", "method": {"name": "HSE06, without phonons or spin–orbit coupling", "program": "dft", "known_error": "We have no test on such magnets, and in our tests on four magnetic dioxides of actinides HSE06 missed the measured gap by 0.3 eV on average."}, "notes": ["The least direct gap is taken within one spin.", "Spin–orbit coupling, which is left out, splits the 5f bands of plutonium, and may change this gap markedly.", "HSE06 with spin–orbit coupling isn't set up here for magnets.", "Coordinates of k are in the reciprocal axes of the conventional cell.", "The remaining notes are on the crystal's structure and ground state.", "A partly filled 5f shell has several states in r²SCAN, and a calculation can end in one that is up to 0.1 eV per atom above the lowest, with another gap and another ranking of the magnetic orders. In our tests, r²SCAN put plutonium's dihalides, Pu₂Cl₅ and Pu₂Br₅ 50 to 150 meV per atom below mixtures of the metal and the trihalide. That is doubtful, since a study of the phase diagram of Pu and PuCl₃ found no lower chloride (Los Alamos report LADC-5728).", "r²SCAN puts the filled 5f levels of plutonium too high and the empty ones too low, so the real gap may be much wider than r²SCAN's, as it was by 1.5 to 2 eV in our tests of three dioxides.", "The ground state's two gaps alone don't show whether spin–orbit coupling has inverted the bands.", "r²SCAN+rVV10 can choose the wrong magnetic order, or give one to a crystal that really has none."], "caution": "The crystal's structure or ground state is in some doubt; see the notes after the results.", "values": {"band_gap_eV": 1.73, "gap_type": "indirect, but nearly direct", "valence_top_at": "zone-boundary point k = (0.5, 0, 0.5)", "conduction_bottom_at": "Γ", "least_direct_gap_eV": 1.75, "least_direct_gap_at": "Γ", "band_gap_with_spin_orbit_eV": null}, "structure": {"cell": {"a": 7.125, "c": 21.692}, "sites": [["Ca", "6c", 0, 0, 0.1778], ["Pu", "3a", 0, 0, 0], ["Br", "18f", -0.0106, 0.3129, 0.9089]], "relaxed_in": "r²SCAN+rVV10", "starting_structure": "a calculated one from the Alexandria database"}, "ground_state": {"method": "r²SCAN+rVV10", "program": "dft", "energy_above_hull_meV_per_atom": 77, "band_gap_eV": 0.47, "band_gap_with_spin_orbit_eV": 0.09, "magnetic_order": "ferromagnetic", "kind_of_order_is_decided_in_this_method": false}, "notes_on_the_results": {"notes": ["Both edges belong to the majority spin.", "The remaining notes are on the crystal's structure and ground state.", "The ground state's moments on plutonium are the spins alone, without the orbital moments that spin–orbit coupling brings. The real moments on plutonium, and their order, may be quite different, or they may vanish.", "A distortion to a lower symmetry strains the crystal by up to 0.5% and shifts atoms by up to 0.03 Å, which is averaged out in the structure that is given."]}, "run_times": {"this_property": ["HSE06 single point with band energies, 2 runs (9 atoms, 3×3×3 k-mesh, bands at 11 k-points, spin-polarised): 14 to 23 min each on 16 vCPUs (Intel Xeon).", "PBEsol+U single point, 2 runs (9 atoms, 8 k-points, spin-polarised): 9 to 15 s each on 4 vCPUs (Intel Xeon).", "PBEsol+U search for the lowest filling of the orbitals (9 atoms, 8 k-points, spin-polarised, light settings): 23 s on 4 vCPUs (Intel Xeon).", "Together these used 9.9 vCPU-hours."]}}